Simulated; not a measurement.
{"formula": "Fe4ZnGaC2", "space_group": "P-6m2", "property": "magnetic ground state among collinear orders", "method": {"name": "r²SCAN", "program": "dft", "known_error": "On metals of V to Ni other than oxides and halides in our tests, it told rightly whether a magnet has a net moment or is an antiferromagnet in 82 of 96, made strong magnets' net moments 14% too large on average, and gave moments to 13 of 22 that have no magnetic order. Its competing phases and elements may have used any of our builds. Put on one zero, their energies agreed within 0.13 meV per atom in nine of ten, but about one magnetic run in fifty ended in another state."}, "notes": ["The moments are spins alone, and a site's is that within a sphere whose radius is about 0.4 of its atom's shortest bond.", "A label such as Fe1 counts that element's sites, in the structure's order.", "r²SCAN puts the magnetic metals Cr, Fe and Co too low in energy beside many of their compounds, so one that has been made can seem unstable, most of all where that element is among its competing phases.", "Plain r²SCAN's moments in the antiferromagnetic metals that we tested were about right where the measured ones are large, but 1 to 2 μB too high where those are about 2 μB or less. Plain r²SCAN also gives moments, small or large, to many metals that have no magnetic order."], "caution": "Some of these results are doubtful; see the notes after them.", "structure": {"cell": {"a": 2.814, "c": 12.256}, "sites": [["Fe", "2g", 0, 0, 0.3368], ["Fe", "2h", "1/3", "2/3", 0.1703], ["Zn", "1a", 0, 0, 0], ["Ga", "1d", "1/3", "2/3", 0.5], ["C", "2i", "2/3", "1/3", 0.2503]], "relaxed_in": "r²SCAN", "starting_structure": "a calculated one from the Open Quantum Materials Database"}, "values": {"magnetic_order": "antiferromagnetic", "kind_of_order_is_decided_in_this_method": true, "net_moment_μB_per_formula_unit": 0.0, "site_moments_μB": {"Fe1": [1.54, -1.54], "Fe2": [1.53, -1.53], "C": [0.12, -0.12]}, "list_of_orders": [{"order": "the ground state's order (spins opposed in none of the Fe1–Fe2 pairs at 2.63 Å, all of the Fe1–Fe1 pairs at 4.05 Å and all of the Fe2–Fe2 pairs at 4.17 Å)", "energy_meV_per_magnetic_atom": -49}, {"order": "spins opposed in none of the Fe1–Fe2 pairs at 2.63 Å, all of the Fe1–Fe1 pairs at 4.05 Å and none of the Fe2–Fe2 pairs at 4.17 Å", "energy_meV_per_magnetic_atom": -30}, {"order": "spins opposed in none of the Fe1–Fe2 pairs at 2.63 Å, none of the Fe1–Fe1 pairs at 4.05 Å and all of the Fe2–Fe2 pairs at 4.17 Å", "energy_meV_per_magnetic_atom": -16.6}, {"order": "parallel spins", "energy_meV_per_magnetic_atom": 0}, {"order": "spins opposed in all of the Fe1–Fe2 pairs at 2.63 Å, all of the Fe1–Fe1 pairs at 4.05 Å and all of the Fe2–Fe2 pairs at 4.17 Å", "energy_meV_per_magnetic_atom": 28}]}, "ground_state": {"method": "r²SCAN", "program": "dft", "energy_above_hull_meV_per_atom": 191}, "notes_on_the_results": {"notes": ["By their coarse meshes of k-points, the list's energies can be several meV off.", "Spins are parallel out to 3.84 Å, and opposed in all of the Fe1–Fe1 pairs at 4.00 Å and in all of the Fe2–Fe2 pairs at 4.17 Å. The spins form (001) layers 2.0 to 4.2 Å apart, two up and two down.", "This is the lowest state found from 24 collinear starts. The list's distances and energies, per Fe, are from rougher runs with fewer k-points, on the structure relaxed from parallel spins. With the two compared states relaxed and with the full k-points, this state lies 52 meV per Fe below parallel spins. The list leaves out further states, from +14.9 up."]}}